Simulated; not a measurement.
{"formula": "NH4ScAs2O7", "space_group": "P2_1/c", "property": "point defect", "of": {"defect": "F on O's site", "site": ["O", "4e", 0.1467, 0.5964, 0.019]}, "method": {"name": "r²SCAN supercell at one k-point, searched from several starting structures in PBEsol, corrected for its size, and set against HSE06's band edges", "program": "VASP 6.6.1, with our DFT code for the band edges and the permittivity, and pydefect 0.10.1 for the correction"}, "notes": ["The remaining notes are on the crystal's structure and ground state.", "The gap in r²SCAN is typically 20 to 30% too narrow, by our tests."], "caution": "Some of these results are doubtful; see the notes after them.", "structure": {"cell": {"a": 7.826, "b": 10.795, "c": 8.851, "beta": 107.8}, "sites": [["N", "4e", 0.1793, 0.1552, 0.0542], ["H", "4e", 0.1075, 0.1221, 0.1264], ["H", "4e", 0.0989, 0.2122, -0.0314], ["H", "4e", 0.2113, 0.08, -0.0023], ["H", "4e", 0.2967, 0.1964, 0.1214], ["Sc", "4e", 0.238, 0.6055, 0.2591], ["As", "4e", 0.1321, 0.5937, 0.8298], ["As", "4e", 0.4411, 0.6332, 0.6915], ["O", "4e", 0.0054, 0.5153, 0.2749], ["O", "4e", 0.0822, 0.7315, 0.741], ["O", "4e", 0.1467, 0.5964, 0.019], ["O", "4e", 0.306, 0.6121, 0.5075], ["O", "4e", 0.3435, 0.5493, 0.8156], ["O", "4e", 0.3582, 0.0691, 0.776], ["O", "4e", 0.4591, 0.7199, 0.2565]], "relaxed_in": "r²SCAN", "starting_structure": "a measured one from the Crystallography Open Database"}, "values": {"host_band_gap_eV": 5.89, "stable_charges": [1, -1], "transition_levels": [{"charges": "+1/-1", "above_valence_band_eV": 3.02, "below_conduction_band_eV": 2.88}], "formation_energy_with_fermi_level_at_valence_band_top_eV": {"+1": -1.86, "0": 1.57, "-1": 4.18}, "formation_energy_with_fermi_level_in_mid_gap_eV": 1.09, "growth_for_these_energies": {"chemical_potentials_from_elements_at_0_K_eV": {"F": -3.49, "O": -1.98}, "in_equilibrium_with": ["the phases into which the crystal would decompose, in its place", "solid As₂O₃ from the Materials Project", "solid H₂O from the Materials Project", "solid Sc(OH)₃ from the Materials Project", "solid ScAsO₄·H₂O (structure by analogy)", "solid ScOF from the Materials Project"]}, "capture_of_a_carrier": {"charge_before": 0, "captures": "electron", "zero_phonon_line_eV": 3.28, "relaxation_energy_eV": 1.77, "mean_phonon_energy_meV": 72, "huang_rhys_factor": 24.6, "classical_barrier_to_nonradiative_capture_eV": 0.32, "emission_peak_if_radiative_eV": 1.51, "emission_width_at_300_K_eV": 0.89}}, "ground_state": {"method": "r²SCAN", "program": "our DFT code", "energy_above_hull_meV_per_atom": 20, "magnetic_order": "none"}, "notes_on_the_results": {"notes": ["The perfect crystal gains by a distortion that a defect or a carrier set off in another calculation, so it is probably unstable at 0 K, and these numbers are for the undistorted form.", "Charges from +1 to −1 were calculated, in a supercell of 120 atoms whose images lie 9.9 Å apart. There, at one mean-value k-point, away from Γ, VASP relaxed 14 defect structures with PBEsol, and then, with r²SCAN, the best at each charge that the defect held. A relaxation stops, often at its first step in the second functional, once it is predicted to gain under 4 meV more in the first or 8 meV in the second, and that gain is counted. One that runs out of steps may have up to 50 meV left. The size correction (after Kumagai and Oba) uses a static permittivity of 7.8 to 8.7 by axis. Of three sites it is on the one that is lowest at a charge of +1, by 0.05 and 0.13 eV in PBEsol. Its other charges were started only there, and on another site its levels may differ. Of the seven sites that O has, only three were calculated.", "Aligned by the mean electrostatic potential, HSE06's valence-band top lies 0.80 eV below r²SCAN's, and its conduction-band bottom 0.44 eV above r²SCAN's, whose gap is 4.64 eV with the supercell's settings. Unless it is said below, a deep level stays put while those edges move, so its depth changes by that edge's shift.", "The level (+1/−1) takes more than one electron at once (negative U), and there the charge 0 lies 0.41 eV higher.", "At a charge of +1, it has 1 As at 1.75 Å and 1 Sc at 2.28 Å, where O had 1 As at 1.64 Å and 1 Sc at 2.03 Å. At a charge of −1, it has 1 H at 1.56 Å and 1 Sc at 1.99 Å, where O had 1 As at 1.64 Å and 1 Sc at 2.03 Å (of which 1 As is now 2.56 Å away), and lies 1.2 Å off the site, and 2 O atoms have moved 0.9 to 1.0 Å away from the defect's site.", "By these energies the crystal can't form from H₂, N₂ and O₂ at 1000 K and 1 bar (−0.71 eV for H, −1.03 eV for N and −1.10 eV for O), so, of the growths that its competing phases allow, the one that needs the least of those gases is taken, whether or not it is the best. These energies put the crystal 19 meV per atom above its competing phases of other formulas, which is within the functional's error, so it is taken as level with them, which narrows the chemical potentials' range or fixes them.", "At a charge of 0 the defect can capture an electron from the conduction-band bottom, which frees 3.28 eV. The atoms then move, by 4.9 amu^½ Å in mass-weighted distance, and give 1.77 eV to phonons, so the emission peaks at 1.51 eV. Of that relaxation, 0.36 eV is the correction for the cell's size, mostly for the ions' polarisation beyond it. The motion and its forces are only those within the cell. By the forces that set off that motion, the phonons' mean energy is 72 meV, and so the Huang–Rhys factor is 25. That makes the band 0.84 eV wide at half its height in the cold, and 0.89 eV at 300 K. The two states' parabolas cross 0.32 eV up, which is the classical barrier to capture without light. Any error in HSE06's gap passes into these energies. This capture is at the level (0/−1), 2.61 eV above the valence-band top and 3.28 eV below the conduction-band bottom. That isn't among the levels above, since the state at a charge of 0 misses being stable by 0.41 eV where it comes nearest. In that state, with one unpaired electron and 83% of the atoms' spin on one As, two O and one F, it has 1 H at 1.82 Å, 1 Sc at 2.10 Å and 1 As at 2.13 Å, where O had 1 As at 1.64 Å and 1 Sc at 2.03 Å, and lies 0.7 Å off the site. Stiff modes rule the phonons' mean energy, so the Huang–Rhys factor is a lower bound. The electron is taken from its band's edge, though by this method it first traps itself in this crystal, by 1.48 eV, which would lower the zero-phonon line by as much. In our tests in GaN, this method's emission peaks were 0.15 to 0.9 eV too low.", "At a charge of −1 at least one starting structure didn't settle, or rearranged the whole cell, and is left out.", "With the Fermi level less than 1.86 eV above the valence-band top, or less than 1.71 eV below the conduction-band bottom, its energy is below zero, so it would form until it had pushed the Fermi level back.", "Only the nearest neighbours are listed, so longer bonds may be left out. HSE06 often makes so wide a gap too narrow, by a few tenths of an eV or, in the widest, by over 2 eV, so levels may lie further from one edge or both than is given, and one just inside the true gap may be missed. The edges' error also passes into the formation energies of charged states, and of those with a shallow or localised carrier.", "The remaining notes are on the crystal's structure and ground state.", "Learned potentials relaxed some other structures of this formula and put them higher, and DFT didn't calculate them, so one may still be lower."], "on_the_method": {"known_error": "Twenty donors' levels were 0.15 eV from measured ones on average, but the seven deeper than 0.1 eV were 0.4 off and the worst 1.4; formation energies were 0.5 eV off for Schottky and Frenkel pairs, nearly all in halides, and a like calculation of neutral oxygen vacancies was 0.8 eV off."}}, "run_times": {"this_property": ["Our DFT code, r²SCAN single point, 2 runs (60 atoms): 6 s (16 k-points) and 25 s (60 k-points) on 16 vCPUs.", "Our DFT code, HSE06 single point (60 atoms, 8 k-points): 3.4 min on 32 vCPUs (Intel Xeon).", "Our DFT code, r²SCAN single point with band energies (60 atoms, 36 k-points, bands at 4 k-points): 23 s on 16 vCPUs (Intel Xeon).", "Our DFT code, r²SCAN DFPT Γ-point phonons, permittivity and Born charges with their ground state (60 atoms, 16 k-points, further k-points of its own for the field's response): 6.0 min on 16 vCPUs (Intel Xeon).", "pydefect, finite-size charge corrections, 15 runs: 2 to 5 s each on 4 vCPUs, summing to 41 s.", "Its runs, timed or not, include those on the perfect crystal, and any on an element, but not those behind its hull of competing phases."]}}